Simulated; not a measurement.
{"formula": "GdYb2VO6", "space_group": "C2/m", "property": "a calculation that gave no result", "of": {"calculation": "the spins' linear response", "settings": {"transition": "Curie", "functional": "r2SCAN"}}, "method": {"name": "the spins' linear response, for the crystal as relaxed in r²SCAN+U (U = 1 eV on V)", "program": "dft"}, "notes": ["The remaining notes are on the crystal's structure and ground state.", "r²SCAN binds trivalent Yb too weakly, by about 0.6 eV for each Yb atom beyond its usual error, and divalent YbCl₂ by 0.4, in our tests against measurement. It also puts Yb's filled 4f levels too high, which narrows the gap of a compound of divalent Yb or closes it.", "r²SCAN+U can choose the wrong magnetic order, or give one to a crystal that really has none."], "caution": "The crystal's structure or ground state is in some doubt; see the notes after the results.", "structure": {"cell": {"a": 9.592, "b": 5.685, "c": 5.606, "beta": 123.25}, "sites": [["Gd", "2a", 0, 0, 0], ["Yb", "4i", 0.2465, 0, 0.7084], ["V", "2d", 0, 0.5, 0.5], ["O", "4i", 0.2805, 0, 0.1472], ["O", "8j", 0.0781, 0.2613, 0.3477]], "relaxed_in": "r²SCAN+U (U = 1 eV on V)", "starting_structure": "a calculated one from the Alexandria database"}, "ground_state": {"method": "r²SCAN+U", "program": "dft", "energy_above_hull_meV_per_atom": 158, "magnetic_order": "ferrimagnetic", "kind_of_order_is_decided_in_this_method": false}, "notes_on_the_results": {"notes": ["The calculation in r²SCAN gave no ordering temperature. The response leaves out the U with which the crystal was relaxed. In this calculation the order doesn't hold, since some of its spins turn over or die, so there are no values.", "The remaining notes are on the crystal's structure and ground state.", "The magnetic order is undecided, since the lowest states are too close to rank with confidence.", "Against the structure on which the magnetic orders were first compared, the lowest one's relaxation strains the crystal by up to 1.8% and shifts atoms by up to 0.06 Å.", "The crystal comes out as a metal with its U, which suits insulators: a U favours moments, and an order of charges or orbitals that would open a gap can be missed."]}, "run_times": {"this_calculation": ["r²SCAN single point (10 atoms, 5×5×5 k-mesh, spin-polarised, light settings): 69 s on 4 vCPUs (AMD EPYC)."]}}